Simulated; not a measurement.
{"formula": "PdAu3", "space_group": "Pm-3m", "property": "relaxed structure and ground state", "method": {"name": "r²SCAN", "program": "ABINIT 10.8.3", "in_general": "The crystal is relaxed with density functional theory in ABINIT, a plane-wave PAW code, using r²SCAN, a meta-GGA functional, with spin. DFT starts from a learned potential's guess (PET-MAD or PET-OMat) where that lies near the starting structure, and from the starting structure too where the guess goes far. A few collinear magnetic orders are tried wherever a moment survives, and the relaxation keeps the starting symmetry unless such an order lowers it. All this is at 0 K, for perfectly ordered crystals, without zero-point energy, spin–orbit coupling, a Hubbard U or long-range dispersion forces. ABINIT's PAW files are the JTH set, which was made with PBE.", "caveats": ["It usually exists as a random alloy. This is an ordered model of it, of the Cu₃Au type."]}, "structure": {"cell": {"a": 4.075}, "sites": [["Pd", "1a", 0, 0, 0], ["Au", "3c", 0, 0.5, 0.5]], "relaxed_in": "r²SCAN", "starting_structure": "a calculated one from the Materials Project", "before_relaxation": {"space_group": "Pm-3m", "cell": {"a": 4.071}, "sites": [["Pd", "1a", 0, 0, 0], ["Au", "3c", 0, 0.5, 0.5]]}}, "values": {"volume_Å3_per_atom": 16.91, "density_g_per_cm3": 17.12, "formation_energy_eV_per_atom": -0.084, "band_gap_eV": 0.0, "magnetic_order": "none"}, "notes_on_the_results": {"notes": ["Relaxed PdAu₃: space group Pm-3m, 4 atoms in the primitive cell, 16.91 Å³ per atom, 17.12 g/cm³", "Neighbours: Pd has 12 Au at 2.88 Å [cuboctahedron]. Au has 4 Pd at 2.88 Å and 8 Au at 2.88 Å [cuboctahedron].", "Formation energy: −0.084 eV per atom, from fcc Pd (space group Fm-3m, ferromagnetic in r²SCAN, unlike the real metal; the moments lower it by about 10 meV per atom) and fcc Au (space group Fm-3m).", "Magnetism: no moments. No lower state came from starting with parallel spins.", "Band gap (r²SCAN): none, so it is a metal. The density of states at the Fermi level, averaged over about 0.1 eV, is 0.30 per eV per atom."]}, "run_times": {"this_calculation": ["The learned potential PET-MAD, first guess at the structure, which DFT may not use (4 atoms): 17 s on 4 vCPUs (AMD EPYC).", "ABINIT, r²SCAN single point, 3 runs (4 atoms, light settings): from 47 s (500 k-points) to 93 s (500 k-points, spin-polarised) on 16 vCPUs, summing to 3.3 min.", "The learned potential PET-OMat, finite-difference Hessian to precondition DFT's relaxation, 2 runs (4 atoms): 7 to 11 s each on 4 vCPUs (AMD EPYC).", "ABINIT, r²SCAN relaxation, 2 runs (4 atoms, 2 steps): 99 s (250 k-points) and 3.2 min (13×13×13 k-mesh) on 16 vCPUs (Intel Xeon).", "ABINIT, r²SCAN single point with band energies (4 atoms, 686 k-points, bands at 78 k-points): 95 s on 16 vCPUs (AMD EPYC).", "Together these used 2.6 vCPU-hours."]}}